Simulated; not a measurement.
{"formula": "Sb2Se3", "space_group": "C2/m", "property": "effective masses", "method": {"name": "r²SCAN+rVV10 without spin–orbit coupling or phonons, as the bare bands' conductivity masses, averaged over each edge's carriers at 300 K", "program": "The DFT code and BoltzTraP2 26.3.1", "known_error": "In our tests against HSE06 with spin–orbit coupling, r²SCAN's mean masses were 8% off for the electrons of 12 semiconductors and 13% off for the holes of nine, which were mostly too light."}, "notes": ["The layers lie in the bc plane.", "A carrier's mass is the harmonic mean over directions.", "The distance to the next band is the least at one k-point, among the states within 0.1 eV of the edge.", "Spin–orbit coupling on its heavy atoms can change the masses markedly.", "Coordinates of k are in the reciprocal axes of the conventional cell.", "The remaining notes are on the crystal's structure and ground state.", "Without spin–orbit coupling, a narrow gap in r²SCAN+rVV10 of a compound of Sb, Te, Hg or Tl can be too wide as well as too narrow."], "caution": "The crystal's structure or ground state is in some doubt; see the notes after the results.", "structure": {"cell": {"a": 14.096, "b": 4, "c": 9.913, "beta": 96.68}, "sites": [["Sb", "4i", 0.1142, 0, 0.4524], ["Sb", "4i", 0.3044, 0, 0.8632], ["Se", "4i", 0.1245, 0, 0.9616], ["Se", "4i", 0.2761, 0, 0.3452], ["Se", "4i", 0.4689, 0, 0.7088]], "relaxed_in": "r²SCAN+rVV10", "starting_structure": "a guess, made by putting other elements into another crystal's structure, and relaxing or resizing it with learned potentials"}, "values": {"electron_mass_mₑ": 0.2, "electron_masses_by_direction_mₑ": {"at 8° from the normal to the bc plane": 0.42, "across that direction": 0.16}, "electron_mass_within_layers_mₑ": 0.16, "electron_density_of_states_mass_mₑ": 0.38, "effective_density_of_conduction_states_at_300_K_per_cm3": 5.8e+18, "conduction_bottom_at": "near k = (0.38, 0, −0.46)", "distance_to_the_next_conduction_band_eV": 0.52, "hole_mass_mₑ": 0.44, "hole_masses_by_direction_mₑ": {"at 10° from the normal to the ab plane": 0.3, "along b": 0.54, "at 10° from a": 0.6}, "hole_mass_within_layers_mₑ": 0.4, "hole_density_of_states_mass_mₑ": 0.83, "effective_density_of_valence_states_at_300_K_per_cm3": 1.9e+19, "valence_top_at": "near k = (0.19, 0, 0.19)", "distance_to_the_next_valence_band_eV": 0.2}, "measured": ["Measured on Sb2Se3 (Pnma): electron mass 2.2 m_e."], "ground_state": {"method": "r²SCAN+rVV10", "program": "dft", "energy_above_hull_meV_per_atom": 16, "magnetic_order": "none"}, "notes_on_the_results": {"notes": ["The remaining notes are on the crystal's structure and ground state.", "The crystal lies 16 meV per atom above another structure of this formula, a measured one (COD 1537807) in space group Pnma, whose strongest bonds, judged by their lengths, form chains."]}, "run_times": {"this_property": ["r²SCAN+rVV10 single point with band energies, 6 runs (10 atoms, 96 k-points): from 11 s (bands at 54 k-points) to 21 s (bands at 320 k-points) on 16 vCPUs (AMD EPYC), summing to 93 s.", "r²SCAN+rVV10 single point with band energies (10 atoms, 96 k-points, bands at 2 k-points): 12 s on 4 vCPUs (AMD EPYC).", "BoltzTraP2, band interpolation and Boltzmann transport (10 atoms, 4 bands, 612 irreducible k-points): 32 s on 4 vCPUs (AMD EPYC).", "Together these used 28 vCPU-minutes."]}}